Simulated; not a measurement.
{"material": "Co(0001) on ZrO₂(001) (baddeleyite structure)", "family": "metal films on oxides and halides", "design": {"metal": "Co(0001)", "substrate": "ZrO2(001)"}, "interface": "Co(0001) on ZrO₂(001) (baddeleyite structure)", "metal_structure": "hcp", "model": "A clean film on a clean face, at 0 K. It is strained to a common cell with at least six of its atoms to a layer, and never to a smaller one or a multiple of that, even where the two lattices match, so it usually meets the face at many different sites. The work of adhesion is the work to part them, or twice the metal's surface energy if that is less. The contact angle follows from it by the Young–Dupré equation.", "method": "r²SCAN+rVV10 with PAW at 450 eV, in the DFT code. The learned potential PET-MAD searched for the face's reconstruction and the film's placing, and DFT relaxed the lowest that it found, with the ceramic's lower half held and the film's outer layers rigid. There is no dipole correction. Each material's crystal and surface energy, and an insulator's band edges, were calculated once beforehand, and aren't among this design's timed runs.", "check_against_measurements": {"summary": "The work of adhesion was compared with published wetting, mostly read at second hand (Harding 1970, Ogino 1973, Li 1992, Gladkikh 2015, and others). Nearly all is of liquid drops, whose works were divided by 0.78, the median ratio of the liquids' measured tensions to the calculated surface energies. On 46 pairs, changes were 0.73 J/m² off, against 0.84 for predicting none, but changes of substrate alone were no better than predicting none, and Fe, Co and Ni on silica came out about 1 J/m² too low. So the least change is supported only for a change of metal. A single contact angle, fitted to all pairs, does better, at 0.60. Pairs that reacted in the laboratory were left out, though some are allowed here, such as Ti on MgO. The angle was not scored, and the height and the barrier are unchecked. Three pairs that were found later, on Y₂O₃ and BaTiO₃, were missed by 0.4 to 0.6 J/m², and leave those figures nearly as they are. Only 16 of the listed crystals were compared, so the rest are unchecked, as are films of Sb, Bi and compounds.", "properties": {"work of adhesion": {"bar": "missed, with an error in a change of 0.73 J/m² where at most 0.45 was allowed, and 73% of signs right where 80% were needed", "least_change_taken_as_resolved": "0.8 J/m²"}}, "failed": {"a work of adhesion's change between two substrates": "an error in a change of 0.68 J/m², against a bar of 0.45 and 0.60 for predicting no change"}}, "warnings": ["The pair was screened for reactions by a potential with no spin, which can miss this metal's."], "work_of_adhesion_J_per_m2": 1.58, "work_to_part_J_per_m2": 1.58, "work_to_part_before_sides_relax_J_per_m2": 2.14, "work_to_part_by_PET_MAD_J_per_m2": 1.78, "given_back_as_sides_relax_J_per_m2": {"film": 0.13, "ceramic": 0.43}, "contact_angle_degrees": 112, "metal_surface_energy_J_per_m2": 2.55, "ceramic_surface_energy_mean_of_both_faces_J_per_m2": 1.85, "first_layer_above_highest_ceramic_atom_angstrom": 1.45, "first_layer_to_nearest_ceramic_atom": {"Co–O": {"least_angstrom": 1.98, "mean_angstrom": 2.25, "film_atoms": 15, "film_atoms_near_the_least": 12, "near_means_within_angstrom": 0.35}, "Co–Zr": {"least_angstrom": 2.66, "mean_angstrom": 3.01, "film_atoms": 15, "film_atoms_near_the_least": 8, "near_means_within_angstrom": 0.35}}, "in_the_top_angstrom_of_a_cell_of_the_bare_face": "2 O and 1 Zr", "area_angstrom2": 80.5, "film_principal_strains": [0.0324, -0.0113], "angle_as_laid_between_film_shortest_in_plane_bond_and_face_shortest_repeat_degrees": 16.2, "k_mesh": [4, 3, 1], "electron_barrier_with_HSE06_edges_eV": 1.41, "ceramic_HSE06_gap_on_its_mesh_eV": 5.23, "barrier_range_over_the_middle_atoms_eV": 0.45, "barrier_definition": "The bulk's HSE06 conduction edge, lined up on the electrostatic potential at the slab's middle atoms, less the slab's r²SCAN+rVV10 Fermi level. The range is the span of those atoms' line-ups. That span is between single sites of a thin, relaxed slab, and isn't the mean's error. In 173 test designs the innermost atoms alone moved the mean by at most about 0.25 eV.", "bulk_HSE06_and_r2SCAN_edges_seconds_on_16_CPUs": 103, "crystals": ["ZrO₂ is indexed in P21/c, with a = 5.131 Å, b = 5.232 Å, c = 5.290 Å, β = 99.2°, as DFT relaxed it."], "structure_relaxed_by_PET_MAD": {"cell_angstrom": [[5.131, 5.232, 0.0], [-10.261, 5.232, 0.0], [0.0, 0.0, 28.362]], "elements": ["O", "O", "O", "O", "O", "O", "Zr", "Zr", "Zr", "Zr", "Zr", "Zr", "O", "O", "O", "O", "O", "O", "O", "O", "O", "O", "O", "O", "Zr", "Zr", "Zr", "Zr", "Zr", "Zr", "O", "O", "O", "O", "O", "O", "O", "O", "O", "O", "O", "O", "Zr", "Zr", "Zr", "Zr", "Zr", "Zr", "O", "O", "O", "O", "O", "O", "O", "O", "O", "O", "O", "O", "Zr", "Zr", "Zr", "Zr", "Zr", "Zr", "O", "O", "O", "O", "O", "O", "Co", "Co", "Co", "Co", "Co", "Co", "Co", "Co", "Co", "Co", "Co", "Co", "Co", "Co", "Co", "Co", "Co", "Co", "Co", "Co", "Co", "Co", "Co", "Co", "Co", "Co", "Co", "Co", "Co", "Co", "Co", "Co", "Co", "Co", "Co", "Co", "Co", "Co", "Co", "Co", "Co", "Co", "Co", "Co", "Co", "Co", "Co", "Co", "Co", "Co", "Co", "Co", "Co", "Co", "Co", "Co", "Co", "Co", "Co", "Co"], "positions_angstrom": [[-3.629, 6.755, 5.5], [-8.759, 6.755, 5.5], [1.502, 6.755, 5.5], [-6.431, 4.196, 5.853], [3.831, 4.196, 5.853], [-1.3, 4.196, 5.853], [-4.851, 5.473, 6.418], [-9.981, 5.473, 6.418], [0.28, 5.473, 6.418], [-2.474, 8.018, 6.655], [2.656, 2.786, 6.655], [-2.474, 2.786, 6.655], [-0.965, 6.784, 7.164], [-6.096, 6.784, 7.164], [-0.965, 1.551, 7.164], [-4.058, 9.145, 7.59], [1.073, 3.913, 7.59], [-4.058, 3.913, 7.59], [-3.7, 6.456, 8.071], [-8.831, 6.456, 8.071], [1.43, 6.456, 8.071], [-6.849, 3.55, 8.598], [3.413, 3.55, 8.598], [-1.718, 3.55, 8.598], [-0.045, 7.626, 9.004], [-5.176, 7.626, 9.004], [-0.045, 2.394, 9.004], [-8.047, 4.996, 9.369], [2.214, 4.996, 9.369], [-2.917, 4.996, 9.369], [-1.259, 6.177, 9.763], [-6.39, 6.177, 9.763], [-1.259, 0.945, 9.763], [-4.507, 9.114, 10.402], [0.624, 3.881, 10.402], [-4.507, 3.881, 10.402], [-4.041, 6.565, 10.734], [1.086, 1.328, 10.704], [1.079, 6.565, 10.728], [-7.266, 4.269, 11.261], [2.989, 4.278, 11.258], [-2.144, 4.306, 11.286], [-0.496, 5.484, 11.674], [-5.608, 5.449, 11.647], [4.644, 5.46, 11.641], [-3.362, 8.079, 12.051], [1.745, 2.853, 12.027], [-3.36, 2.845, 12.026], [-1.664, 6.93, 12.492], [-6.831, 6.861, 12.449], [-1.69, 1.679, 12.435], [-4.924, 9.201, 13.024], [0.227, 4.018, 13.046], [-4.837, 4.002, 12.993], [-4.438, 6.587, 13.463], [0.655, 1.324, 13.359], [0.73, 6.617, 13.466], [-2.497, 8.918, 13.886], [2.622, 3.604, 13.835], [-2.488, 3.607, 13.934], [-0.818, 7.85, 14.348], [-6.109, 7.631, 14.313], [-0.914, 2.41, 14.327], [-8.914, 5.032, 14.607], [1.487, 5.07, 14.648], [-3.543, 5.135, 14.676], [-1.861, 6.291, 15.116], [-7.403, 6.284, 15.091], [3.373, 5.884, 14.962], [-5.32, 4.353, 15.512], [-4.825, 8.68, 15.706], [0.43, 3.421, 15.658], [3.402, 5.572, 16.862], [5.19, 7.198, 16.976], [2.744, 7.889, 17.065], [0.392, 8.536, 16.974], [-1.997, 9.228, 17.117], [-4.43, 9.971, 17.086], [6.896, 8.96, 17.06], [4.476, 9.6, 16.99], [2.108, 10.255, 17.217], [-0.237, 10.902, 16.985], [-2.612, 11.66, 16.943], [1.044, 6.166, 17.074], [3.744, 11.973, 16.899], [1.359, 12.795, 17.006], [-0.985, 13.459, 17.054], [4.831, 5.82, 18.881], [6.612, 7.481, 18.934], [4.165, 8.228, 18.942], [1.753, 8.846, 18.971], [-0.606, 9.592, 18.992], [-3.034, 10.342, 18.924], [8.273, 9.303, 18.877], [5.883, 9.946, 18.963], [3.558, 10.633, 18.951], [1.051, 11.398, 18.934], [-1.302, 12.035, 18.893], [2.469, 6.454, 18.934], [0.01, 7.193, 18.906], [-2.339, 7.81, 18.901], [0.424, 13.78, 19.007], [3.468, 5.421, 20.858], [5.178, 7.165, 20.858], [2.784, 7.863, 20.858], [0.389, 8.561, 20.858], [-2.005, 9.258, 20.858], [-4.399, 9.956, 20.858], [6.888, 8.909, 20.858], [4.494, 9.607, 20.858], [2.099, 10.305, 20.858], [-0.295, 11.002, 20.858], [-2.689, 11.7, 20.858], [1.073, 6.119, 20.858], [3.81, 12.049, 20.858], [1.415, 12.746, 20.858], [-0.979, 13.444, 20.858], [4.836, 5.77, 22.862], [6.546, 7.514, 22.862], [4.152, 8.212, 22.862], [1.758, 8.909, 22.862], [-0.637, 9.607, 22.862], [-3.031, 10.305, 22.862], [8.256, 9.258, 22.862], [5.862, 9.956, 22.862], [3.468, 10.654, 22.862], [1.073, 11.351, 22.862], [-1.321, 12.049, 22.862], [2.442, 6.468, 22.862], [0.047, 7.165, 22.862], [-2.347, 7.863, 22.862], [0.389, 13.793, 22.862]]}, "structure_relaxed_by_DFT": {"cell_angstrom": [[5.131, 5.232, 0.0], [-10.261, 5.232, 0.0], [0.0, 0.0, 28.362]], "elements": ["O", "O", "O", "O", "O", "O", "Zr", "Zr", "Zr", "Zr", "Zr", "Zr", "O", "O", "O", "O", "O", "O", "O", "O", "O", "O", "O", "O", "Zr", "Zr", "Zr", "Zr", "Zr", "Zr", "O", "O", "O", "O", "O", "O", "O", "O", "O", "O", "O", "O", "Zr", "Zr", "Zr", "Zr", "Zr", "Zr", "O", "O", "O", "O", "O", "O", "O", "O", "O", "O", "O", "O", "Zr", "Zr", "Zr", "Zr", "Zr", "Zr", "O", "O", "O", "O", "O", "O", "Co", "Co", "Co", "Co", "Co", "Co", "Co", "Co", "Co", "Co", "Co", "Co", "Co", "Co", "Co", "Co", "Co", "Co", "Co", "Co", "Co", "Co", "Co", "Co", "Co", "Co", "Co", "Co", "Co", "Co", "Co", "Co", "Co", "Co", "Co", "Co", "Co", "Co", "Co", "Co", "Co", "Co", "Co", "Co", "Co", "Co", "Co", "Co", "Co", "Co", "Co", "Co", "Co", "Co", "Co", "Co", "Co", "Co", "Co", "Co"], "positions_angstrom": [[-3.629, 6.755, 5.5], [-8.759, 6.755, 5.5], [1.502, 6.755, 5.5], [-6.431, 4.196, 5.853], [3.831, 4.196, 5.853], [-1.3, 4.196, 5.853], [-4.851, 5.473, 6.418], [-9.981, 5.473, 6.418], [0.28, 5.473, 6.418], [-2.474, 8.018, 6.655], [2.656, 2.786, 6.655], [-2.474, 2.786, 6.655], [-0.965, 6.784, 7.164], [-6.096, 6.784, 7.164], [-0.965, 1.551, 7.164], [-4.058, 9.145, 7.59], [1.073, 3.913, 7.59], [-4.058, 3.913, 7.59], [-3.7, 6.456, 8.071], [-8.831, 6.456, 8.071], [1.43, 6.456, 8.071], [-6.849, 3.55, 8.598], [3.413, 3.55, 8.598], [-1.718, 3.55, 8.598], [-0.045, 7.626, 9.004], [-5.176, 7.626, 9.004], [-0.045, 2.394, 9.004], [-8.047, 4.996, 9.369], [2.214, 4.996, 9.369], [-2.917, 4.996, 9.369], [-1.259, 6.177, 9.763], [-6.39, 6.177, 9.763], [-1.259, 0.945, 9.763], [-4.507, 9.114, 10.402], [0.624, 3.881, 10.402], [-4.507, 3.881, 10.402], [-4.048, 6.566, 10.704], [1.082, 1.333, 10.683], [1.076, 6.568, 10.712], [-7.269, 4.277, 11.245], [2.985, 4.295, 11.242], [-2.153, 4.312, 11.277], [-0.493, 5.48, 11.682], [-5.616, 5.459, 11.656], [4.638, 5.474, 11.652], [-3.367, 8.082, 12.039], [1.754, 2.855, 12.031], [-3.365, 2.845, 12.036], [-1.676, 6.93, 12.443], [-6.826, 6.897, 12.397], [-1.681, 1.714, 12.396], [-4.918, 9.217, 12.993], [0.229, 4.022, 13.028], [-4.866, 3.994, 12.996], [-4.464, 6.566, 13.414], [0.664, 1.337, 13.341], [0.703, 6.596, 13.452], [-2.509, 8.897, 13.854], [2.65, 3.634, 13.814], [-2.517, 3.596, 13.931], [-0.887, 7.775, 14.339], [-6.083, 7.67, 14.305], [-0.896, 2.452, 14.312], [-8.882, 5.04, 14.58], [1.526, 5.08, 14.653], [-3.664, 5.079, 14.637], [-2.003, 6.242, 15.076], [-7.342, 6.268, 15.008], [3.361, 5.958, 14.936], [-5.42, 4.258, 15.522], [-4.801, 8.724, 15.626], [0.509, 3.399, 15.575], [3.498, 5.546, 16.948], [5.326, 7.178, 17.069], [2.801, 7.895, 17.156], [0.518, 8.518, 17.046], [-1.867, 9.246, 17.087], [-4.317, 10.008, 17.164], [7.007, 8.92, 17.136], [4.598, 9.543, 17.022], [2.255, 10.29, 17.235], [-0.121, 10.983, 17.057], [-2.5, 11.674, 16.955], [1.057, 6.178, 17.163], [3.853, 11.99, 16.949], [1.483, 12.782, 17.018], [-0.922, 13.519, 17.155], [4.951, 5.781, 19.019], [6.727, 7.472, 19.011], [4.293, 8.204, 19.018], [1.902, 8.9, 19.069], [-0.481, 9.608, 19.027], [-2.872, 10.311, 19.001], [8.402, 9.286, 19.044], [6.017, 9.93, 19.041], [3.678, 10.665, 19.062], [1.212, 11.371, 19.033], [-1.169, 12.03, 18.985], [2.597, 6.435, 19.021], [0.169, 7.194, 19.07], [-2.187, 7.848, 18.967], [0.558, 13.775, 19.052], [3.536, 5.437, 21.063], [5.246, 7.181, 21.063], [2.852, 7.879, 21.063], [0.458, 8.577, 21.063], [-1.936, 9.274, 21.063], [-4.331, 9.972, 21.063], [6.957, 8.925, 21.063], [4.562, 9.623, 21.063], [2.168, 10.321, 21.063], [-0.226, 11.018, 21.063], [-2.621, 11.716, 21.063], [1.142, 6.135, 21.063], [3.878, 12.065, 21.063], [1.484, 12.762, 21.063], [-0.91, 13.46, 21.063], [4.904, 5.786, 23.067], [6.615, 7.53, 23.067], [4.22, 8.228, 23.067], [1.826, 8.925, 23.067], [-0.568, 9.623, 23.067], [-2.963, 10.321, 23.067], [8.325, 9.274, 23.067], [5.931, 9.972, 23.067], [3.536, 10.67, 23.067], [1.142, 11.367, 23.067], [-1.252, 12.065, 23.067], [2.51, 6.484, 23.067], [0.116, 7.181, 23.067], [-2.278, 7.879, 23.067], [0.458, 13.809, 23.067]]}, "run_times": ["search of a film's placings with PET-MAD (132 atoms): 121 s on 16 vCPUs (AMD EPYC).", "r²SCAN+rVV10 relaxation of a slab (132 atoms): 909 s on 60 vCPUs (AMD EPYC).", "r²SCAN+rVV10 relaxation of a slab, 4 runs (60 to 72 atoms): 44 to 1,317 s each on 16 vCPUs (AMD EPYC).", "r²SCAN+rVV10 levels of a slab (132 atoms): 150 s on 60 vCPUs (AMD EPYC)."]}